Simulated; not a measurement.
{"formula": "Sc4Sn3", "space_group": "I-43d", "property": "electric field gradients and quadrupole couplings", "method": {"name": "r²SCAN", "program": "dft", "known_error": "In our tests on 74 crystals, 83 quadrupole couplings of various elements lay typically 10% from the measured ones, and within 25% four times in five, though small ones can be far off."}, "notes": ["The gradients are for atoms at rest. Vzz is the tensor's principal value of largest size. A coupling is the size of eQVzz/h, for the isotope's tabulated quadrupole moment Q (Stone, IAEA, INDC(NDS)-0833, 2021).", "Spin–orbit coupling is left out, which can move the gradients at and beside Sn. In our tests it moved some heavy elements' by next to nothing, and Bi's in Bi₂Se₃ by over half."], "caution": "Some of these results are doubtful; see the notes after them.", "values": {"sites": {"Sc": {"Vzz_1e21_V_per_m2": 0.07, "asymmetry": 0.0, "Vzz_axis": "along ⟨111⟩", "isotope": "45Sc", "quadrupole_coupling_size_MHz": 0.389, "highest_NQR_line_MHz": 0.083}, "Sn": {"Vzz_1e21_V_per_m2": 5.62, "asymmetry": 0.0}}}, "structure": {"cell": {"a": 8.749}, "sites": [["Sc", "16c", 0.0735, 0.0735, 0.0735], ["Sn", "12a", 0.375, 0, 0.25]], "relaxed_in": "r²SCAN", "starting_structure": "a calculated one from the Alexandria database"}, "ground_state": {"method": "r²SCAN", "program": "dft", "energy_above_hull_meV_per_atom": 13, "magnetic_order": "none"}, "notes_on_the_results": {"notes": ["Among the atoms of Sc, Vzz lies along 4 different directions.", "At Sn, a coarser mesh of k-points may change the gradient by up to a quarter, or by 0.04 × 10²¹ V/m² where it is small.", "The remaining notes are on the crystal's structure and ground state.", "The ground state's bands, in r²SCAN, touch or overlap only slightly, and that functional can close a real gap."]}, "run_times": {"this_property": ["r²SCAN single point with electric field gradients (14 atoms, 9×9×9 k-mesh): 14 s on 16 vCPUs (AMD EPYC).", "r²SCAN single point with electric field gradients (14 atoms, 7×7×7 k-mesh): 21 s on 4 vCPUs (AMD EPYC).", "Together these used 5.1 vCPU-minutes."]}}